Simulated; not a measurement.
{"formula": "HfSiO4", "space_group": "I4_1/amd", "property": "point defect", "of": {"defect": "O vacancy"}, "method": {"name": "HSE06 supercell at one k-point, with the atoms relaxed from where r²SCAN left them after a search in PBEsol, and corrected for its size, with r²SCAN's changes of energy in a larger supercell of 252 atoms", "program": "VASP 6.6.1, with our DFT code for the band gap and the permittivities, and pydefect 0.10.1 for the correction", "known_error": "Seven anion vacancies' levels were 0.5 eV from measured ones on average; those tests had no larger supercell and no relaxation in the hybrid."}, "notes": ["The remaining notes are on the crystal's structure and ground state.", "The gap in r²SCAN is typically 20 to 30% too narrow, by our tests."], "caution": "Some of these results are doubtful; see the notes after them.", "structure": {"origin_choice": 2, "cell": {"a": 6.582, "c": 5.971}, "sites": [["Hf", "4a", 0, 0.75, 0.125], ["Si", "4b", 0, 0.25, 0.375], ["O", "16h", 0, 0.0654, 0.1949]], "relaxed_in": "r²SCAN", "starting_structure": "a measured one from the Crystallography Open Database"}, "values": {"host_band_gap_eV": 7.23, "stable_charges": null, "transition_levels": [{"charges": "+2/+1", "above_valence_band_eV": 2.98, "below_conduction_band_eV": 4.25}, {"charges": "+1/0", "above_valence_band_eV": 3.08, "below_conduction_band_eV": 4.16}, {"charges": "0/-2", "above_valence_band_eV": null, "below_conduction_band_eV": null}], "capture_of_a_carrier": {"charge_before": 1, "captures": "electron", "zero_phonon_line_eV": 4.16, "relaxation_energy_eV": 1.43, "mean_phonon_energy_meV": 70, "huang_rhys_factor": 20.4, "classical_barrier_to_nonradiative_capture_eV": 1.3, "emission_peak_if_radiative_eV": 2.73, "emission_width_at_300_K_eV": 0.8}}, "ground_state": {"method": "r²SCAN", "program": "our DFT code", "energy_above_hull_meV_per_atom": 0, "magnetic_order": "none"}, "notes_on_the_results": {"notes": ["Charges from +2 to −4 were calculated, in a supercell of 96 atoms whose images lie 11.1 Å apart. There, at one mean-value k-point, away from Γ, VASP relaxed 14 defect structures with PBEsol, and then, with r²SCAN, the best at each charge that the defect held. A relaxation stops, often at its first step in the second functional, once it is predicted to gain under 4 meV more in the first or 8 meV in the second, and that gain is counted. One that runs out of steps may have up to 50 meV left. The size correction (after Kumagai and Oba) uses a static permittivity of 11.6.", "VASP then relaxed the perfect cell and seven of the defect's structures in HSE06, on the same lattice. The perfect cell's atoms moved by up to 0.01 Å, which gained 0.01 eV, and the defect's structures were given the same moves beforehand. The valence-band top is the perfect cell's highest level, moved by r²SCAN's step from its k-point to the true top. The gap of 7.23 eV is HSE06's by our DFT code on r²SCAN's structure, less the 0.01 eV by which relaxing narrowed it at the cell's k-point. These values leave out spin–orbit coupling, which hardly changes the ground state's gap.", "The study in r²SCAN has these doubts. At a charge of −2, but for the move of the conduction-band bottom to HSE06's, electrons are bound hardly more deeply than in the perfect crystal, if at all, and may lie on the host. So that charge isn't counted. A charge more negative than −2 would be unusual for this defect, and isn't counted. Whether a charge more negative than 0 is stable isn't known, since that turns on an energy that this method can't give. The hybrid started only from its structures, so a level beside a charge of −2 and −3 isn't settled here either.", "With r²SCAN, VASP also relaxed the states that are stable or nearly so in a larger supercell, of 252 atoms whose images lie 14.5 Å apart, and corrected them likewise. That changed their energies by +0.05 eV at +2, 0.00 eV at +1, +0.01 eV at 0, +0.05 eV at −1, +0.12 eV at −2, +0.18 eV at −3 and +0.13 eV at −4. HSE06 wasn't run in that cell, and its energies at those charges are given the same changes.", "As the Fermi level rises through the gap, the defect's charge seems to go from +2 to +1, then 0, then −2, then −3, then −4. (+2/+1) lies 2.98 eV above the valence-band top and 4.25 eV below the conduction-band bottom. (+1/0) lies 3.08 eV above the valence-band top and 4.16 eV below the conduction-band bottom. (0/−2) isn't settled, and came out 6.32 eV above the valence-band top and 0.92 eV below the conduction-band bottom. It takes more than one electron at once, but there the charge −1 lies 0.09 eV higher, so near that a negative U isn't shown. (−2/−3) isn't settled, and came out 6.65 eV above the valence-band top and 0.59 eV below the conduction-band bottom. (−3/−4) isn't settled, and came out 7.07 eV above the valence-band top and 0.16 eV below the conduction-band bottom.", "Counting from the valence-band top, the study from r²SCAN's energies, in HSE06's gap of 7.24 eV on r²SCAN's structure, has (+2/+1) at 2.82 eV; (+1/0) at 3.07 eV; (0/−2) at 6.29 eV; (−2/−3) at 6.52 eV; (−3/−4) at 7.11 eV. Not all of that study's levels are settled.", "At a charge of +2, its nearest Si (at first 1.62 Å away) moves about 0.75 Å outwards. At a charge of +1, with one unpaired electron and 38% of the atoms' spin on one Si, its nearest Si (at first 1.62 Å away) moves by under 0.05 Å on average. At a charge of 0, its nearest Si (at first 1.62 Å away) moves about 0.25 Å inwards. At a charge of −2, its nearest Si (at first 1.62 Å away) moves about 0.25 Å inwards. At a charge of −3, with one unpaired electron and 60% of the atoms' spin on one Hf, its nearest Si (at first 1.62 Å away) moves about 0.4 Å inwards.", "The defect's own relaxation in HSE06 gained 0.02 eV at +2, 0.01 eV at +1, 0.01 eV at 0, 0.02 eV at −1, 0.02 eV at −2, 0.03 eV at −3 and 0.06 eV at −4.", "At a charge of +1 the defect can capture an electron from the conduction-band bottom, which frees 4.16 eV. The atoms then move, by 2.9 amu^½ Å in mass-weighted distance, and give 1.43 eV to phonons, so the emission peaks at 2.73 eV. Of that relaxation, 0.36 eV is the correction for the cell's size, mostly for the ions' polarisation beyond it. The motion and its forces are only those within the cell. By the forces that set off that motion, the phonons' mean energy is 70 meV, and so the Huang–Rhys factor is 20. That makes the band 0.75 eV wide at half its height in the cold, and 0.80 eV at 300 K. The two states' parabolas cross 1.3 eV up, which is the classical barrier to capture without light. Any error in HSE06's gap passes into these energies. Stiff modes rule the phonons' mean energy, so the Huang–Rhys factor is a lower bound. In our one test, HSE06 put the emission of C in GaN 0.6 eV too low.", "That near the conduction-band bottom, and at so high a charge, (−3/−4) may not lie in the gap at all, given the error of the correction for the cell's size. At a charge of −3 or −4 the defect has more electrons than its kind usually holds. The extra electrons may be trapped on the host's atoms beside it, and no run shows whether they would be lower if trapped far away.", "The charge +1 is stable by only 0.05 eV, which is within this method's error, so it may not be stable at all. HSE06 often makes so wide a gap too narrow, by a few tenths of an eV or, in the widest, by over 2 eV, so levels may lie further from one edge or both than is given, and one just inside the true gap may be missed."]}, "run_times": {"this_property": ["Our DFT code, r²SCAN single point (12 atoms, 4×4×4 k-mesh): 4 s on 4 vCPUs (AMD EPYC 9R45).", "Our DFT code, HSE06 single point with band energies (12 atoms, 45 k-points, bands at 6 k-points): 41 s on 16 vCPUs (AMD EPYC).", "Our DFT code, r²SCAN single point with band energies (12 atoms, 192 k-points, bands at 4 k-points): 10 s on 4 vCPUs (AMD EPYC).", "Our DFT code, r²SCAN DFPT Γ-point phonons, permittivity and Born charges with their ground state (12 atoms, 4×4×4 k-mesh, further k-points of its own for the field's response): 31 s on 4 vCPUs (AMD EPYC 9R45).", "pydefect, finite-size charge corrections, 32 runs: 2 to 4 s each on 4 vCPUs, summing to 80 s.", "Its runs, timed or not, include those on the perfect crystal, and the semilocal search for the defect's structures."]}}